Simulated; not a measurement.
{"formula": "Sr2GeO4", "space_group": "Pnma", "property": "lattice thermal conductivity", "of": {"temperature_K": 300}, "method": {"name": "harmonic phonons by finite displacements in r²SCAN", "program": "Our DFT code for the forces and phonopy 4.13 for the interpolation, with our own scripts for the force constants and sums", "known_error": "In our tests of r²SCAN, 11 of 136 crystals with a measured structure had an imaginary mode, and in 7 crystals whose lowest mode was at 20i to 73i cm⁻¹, VASP's lay within 9 cm⁻¹ of it."}, "notes": ["The remaining notes are on the crystal's structure and ground state.", "The gap in r²SCAN is typically 20 to 30% too narrow, by our tests."], "caution": "Some of these results are doubtful; see the notes after them.", "values": {"conductivity_W_per_m_K": null}, "structure": {"cell": {"a": 7.181, "b": 5.753, "c": 10.102}, "sites": [["Sr", "4c", -0.0021, 0.25, 0.199], ["Sr", "4c", 0.1472, 0.25, 0.563], ["Ge", "4c", 0.2144, 0.25, 0.9216], ["O", "4c", 0.3214, 0.25, 0.0801], ["O", "4c", 0.4736, 0.25, 0.5676], ["O", "8d", 0.1971, 0.5004, 0.3452]], "relaxed_in": "r²SCAN", "starting_structure": "a guess, made by putting other elements into another crystal's structure, and relaxing or resizing it with learned potentials"}, "ground_state": {"method": "r²SCAN", "program": "our DFT code", "energy_above_hull_meV_per_atom": 23, "magnetic_order": "none"}, "notes_on_the_results": {"notes": ["No conductivity was calculated, since the Boltzmann equation needs every phonon to be real.", "There are imaginary modes at 6 of the 8 wavevectors that were calculated. The lowest calculated mode is 82i cm⁻¹ at Γ. It has 95% of its kinetic energy on O. O moves furthest. So the crystal would distort at 0 K, unless zero-point motion prevents it. Heat can make such a structure stable, which harmonic phonons can't show.", "The remaining notes are on the crystal's structure and ground state.", "The crystal lies 23 meV per atom above another structure of this formula, one from the Materials Project in space group Pna2_1."]}, "run_times": {"this_property": ["Our DFT code, r²SCAN single point (28 atoms, 32 k-points): 27 s on 4 vCPUs (AMD EPYC).", "Our DFT code, r²SCAN single point, 110 runs: from 8 s (28 atoms, 32 k-points) to 29 s (56 atoms, 16 k-points) on 16 vCPUs (AMD EPYC), summing to 36 min.", "Our DFT code, r²SCAN DFPT permittivity and Born charges with their ground state (28 atoms, 24 k-points, further k-points of its own for the field's response): 24 s on 16 vCPUs (AMD EPYC).", "phonopy, phonon spectrum and thermal properties from given force constants (28 atoms): 5 s on 4 vCPUs (AMD EPYC).", "phonopy, phonon density of states from given force constants (28 atoms): 3 s on 4 vCPUs (AMD EPYC).", "Together these used 9.6 vCPU-hours."]}}